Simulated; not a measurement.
{"series": "Loss of I from MMe2I as a radical, in the gas", "what_changes": "the central atom, M", "about": "These values are gathered from the members' own records, and the series may have further members that aren't given here. A pair of members is compared in the methods that have both. The methods disagree on it if two put it in opposite orders, each by more than any stated margin, and it's otherwise too close to tell if one is within that margin. Signs are counted likewise. A percentage is null where the mean size is within the margin. Agreement between methods doesn't show that they're right.", "quantities": [{"quantity": "the reaction's enthalpy at 298 K, in kJ/mol", "methods_and_checks": ["Single points, in Gaussian bases, on PBE0-D3(BJ) structures, with shared vibrational and spin–orbit terms. CCSD(T) is in a triple-zeta basis, with MP2's correction to quadruple zeta. A member may never have been made. The check that follows covers only the members that are marked as within it. On 36 measured main-group bond enthalpies (nearly all to H, halogens or alkyls, and none of them to Ga or In), ωB97M-V is off by a mean of 10 kJ/mol (3.1%), and passes the marks that were set beforehand."], "members": [{"member": "BMe2I", "ωB97M-V": 352.3, "PBE0-D3(BJ)": 352.3, "r²SCAN-D4": 342.6, "ωB97M(2)": 361.3, "CCSD(T)": 359.5}, {"member": "AlMe2I", "ωB97M-V": 360.7, "PBE0-D3(BJ)": 354.6, "r²SCAN-D4": 352.8, "ωB97M(2)": 366.6, "CCSD(T)": 363.7}, {"member": "GaMe2I", "ωB97M-V": 319.4, "PBE0-D3(BJ)": 328.6, "r²SCAN-D4": 325.4, "ωB97M(2)": 334.2, "CCSD(T)": 334.1}, {"member": "InMe2I", "ωB97M-V": 299.7, "PBE0-D3(BJ)": 306.1, "r²SCAN-D4": 301.7, "ωB97M(2)": 311.8, "CCSD(T)": 308.5}, {"member": "PMe2I", "note": "It's within the check.", "ωB97M-V": 221.5, "PBE0-D3(BJ)": 227.3, "r²SCAN-D4": 219.4, "ωB97M(2)": 231.2, "CCSD(T)": 226.0}, {"member": "AsMe2I", "note": "It's within the check.", "ωB97M-V": 208.9, "PBE0-D3(BJ)": 224.1, "r²SCAN-D4": 217.9, "ωB97M(2)": 224.5, "CCSD(T)": 219.6}, {"member": "SbMe2I", "note": "It's within the check.", "ωB97M-V": 220.2, "PBE0-D3(BJ)": 235.1, "r²SCAN-D4": 229.2, "ωB97M(2)": 235.0, "CCSD(T)": 229.8}, {"member": "BiMe2I", "ωB97M-V": 208.5, "PBE0-D3(BJ)": 225.3, "r²SCAN-D4": 220.1, "ωB97M(2)": 223.1, "CCSD(T)": 219.2}], "agreement": {"margin": 4.0, "all methods": {"on_each_member's_sign": {"agree": 8, "disagree": 0}, "on_each_pair's_order": {"agree": 23, "disagree": 0, "too_close_to_tell": 5}}, "PBE0-D3(BJ) against ωB97M-V": {"on_each_member's_sign": {"agree": 8, "disagree": 0}, "on_each_pair's_order": {"agree": 23, "disagree": 0, "too_close_to_tell": 5}, "mean_difference": 7.78, "mean_absolute_difference_as_percent_of_the_mean_size": 3.4, "mean_absolute_difference_in_changes_between_members_as_percent_of_their_mean_size": 12.3}, "r²SCAN-D4 against ωB97M-V": {"on_each_member's_sign": {"agree": 8, "disagree": 0}, "on_each_pair's_order": {"agree": 24, "disagree": 0, "too_close_to_tell": 4}, "mean_difference": 2.24, "mean_absolute_difference_as_percent_of_the_mean_size": 2.6, "mean_absolute_difference_in_changes_between_members_as_percent_of_their_mean_size": 12.6}, "ωB97M(2) against ωB97M-V": {"on_each_member's_sign": {"agree": 8, "disagree": 0}, "on_each_pair's_order": {"agree": 26, "disagree": 0, "too_close_to_tell": 2}, "mean_difference": 12.1, "mean_absolute_difference_as_percent_of_the_mean_size": 4.4, "mean_absolute_difference_in_changes_between_members_as_percent_of_their_mean_size": 5.3}, "CCSD(T) against ωB97M-V": {"on_each_member's_sign": {"agree": 8, "disagree": 0}, "on_each_pair's_order": {"agree": 26, "disagree": 0, "too_close_to_tell": 2}, "mean_difference": 8.65, "mean_absolute_difference_as_percent_of_the_mean_size": 3.2, "mean_absolute_difference_in_changes_between_members_as_percent_of_their_mean_size": 5.8}}}, {"quantity": "the length of the bond that breaks, in Å", "methods_and_checks": ["Relaxed in PBE0-D3(BJ), in the DFT code. On 33 measured gas-phase bond lengths, PBE0-D3(BJ) is off by a mean of 0.009 Å (0.5%), and passes the marks that were set beforehand."], "members": [{"member": "BMe2I", "PBE0-D3(BJ)": 2.156}, {"member": "AlMe2I", "PBE0-D3(BJ)": 2.496}, {"member": "GaMe2I", "PBE0-D3(BJ)": 2.52}, {"member": "InMe2I", "PBE0-D3(BJ)": 2.706}, {"member": "PMe2I", "PBE0-D3(BJ)": 2.461}, {"member": "AsMe2I", "PBE0-D3(BJ)": 2.568}, {"member": "SbMe2I", "PBE0-D3(BJ)": 2.735}, {"member": "BiMe2I", "PBE0-D3(BJ)": 2.818}]}]}